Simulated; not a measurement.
{"formula": "Ba2MgTeO6", "space_group": "Fm-3m", "property": "Raman spectrum", "method": {"name": "harmonic modes at Γ, from force constants, Born charges and Raman tensors by perturbation theory in r²SCAN, with Placzek's formula for a powder's areas at 532 nm and 300 K, off resonance", "program": "The DFT code, with our own scripts for the modes, their symmetries and their areas", "known_error": "In our tests on 40 insulators, half of 110 measured Raman lines were met within 1.4%, and nine in ten within 7%; the line of largest area was the one that is measured strongest in 8 of 10 crystals (whose spectra we took from memory), and no efficiency was set against a measured one."}, "notes": ["Strongest means of largest area. Widths aren't calculated, and a narrow line may stand taller.", "Only a few kinds of bond are examined in naming a mode's motion, so it may also stretch others.", "The values leave out spin–orbit coupling.", "The remaining notes are on the crystal's structure and ground state.", "The gap in r²SCAN is typically 20 to 30% too narrow, by our tests."], "caution": "Some of these results are doubtful; see the notes after them.", "structure": {"cell": {"a": 8.138}, "sites": [["Ba", "8c", 0.25, 0.25, 0.25], ["Mg", "4a", 0, 0, 0], ["Te", "4b", 0.5, 0.5, 0.5], ["O", "24e", 0.2617, 0, 0]], "relaxed_in": "r²SCAN", "starting_structure": "a calculated one from the Materials Cloud three-dimensional crystals database, as copied in the data set Massive Atomic Diversity"}, "values": {"lines_allowed_by_symmetry": 4, "strongest_line_cm-1": 717, "strongest_line_percent_of_area": 67, "strongest_line_efficiency_1e-9_per_cm_per_sr": 270, "total_efficiency_1e-9_per_cm_per_sr": 410, "lines": [{"frequency_cm-1": 127, "symmetry": "T2g", "area_percent_of_strongest": 15, "kinetic_energy_and_motion": "Ba 100%"}, {"frequency_cm-1": 405, "symmetry": "T2g", "area_percent_of_strongest": 33, "kinetic_energy_and_motion": "O 100%"}, {"frequency_cm-1": 530, "symmetry": "Eg", "area_percent_of_strongest": "<1", "kinetic_energy_and_motion": "O 100%; stretches Te–O"}, {"frequency_cm-1": 717, "symmetry": "A1g", "area_percent_of_strongest": 100, "kinetic_energy_and_motion": "O 100%; stretches Te–O"}], "optical_modes_by_where_symmetry_allows_them": {"Raman": "A1g + Eg + 2T2g", "infrared": "4T1u", "neither Raman nor infrared": "T1g + T2u"}, "mean_electronic_permittivity": 3.75}, "ground_state": {"method": "r²SCAN", "program": "dft", "energy_above_hull_meV_per_atom": 0, "magnetic_order": "none"}, "notes_on_the_results": {"notes": ["In the vibration at 717 cm⁻¹, with the largest move of an atom taken as 0.1 Å, the first-order changes of length include +0.10 Å for Te–O (1.94 Å long) and −0.10 Å for Mg–O (2.13 Å long).", "With a least direct gap of only 2.91 eV in r²SCAN, the Raman strengths are rough, and in our test a gap of 1.2 eV gave ZnO the wrong strongest line. They grow fast as a gap narrows, so any error in the gap shows in them, and a laser of 2.33 eV that is near the real gap, or above it, gives other strengths, by resonance.", "A separate calculation of its harmonic spectrum, by frozen waves, found no imaginary mode at its own wavevectors."]}, "run_times": {"this_property": ["r²SCAN DFPT Γ-point phonons, permittivity and Born charges with their ground state (10 atoms, 5×5×5 k-mesh, further k-points of its own for the field's response): 20 s on 16 vCPUs (AMD EPYC).", "r²SCAN DFPT Raman tensors and χ⁽²⁾ with their ground state (10 atoms, 4×4×4 k-mesh, further k-points of its own for the field's response): 18 s on 16 vCPUs (AMD EPYC).", "Together these used 10 vCPU-minutes."]}}